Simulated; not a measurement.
{"material": "amorphous Hf₆₄Sc₂₈Zr₈ oxynitride with 22% N", "nominal_atomic_percent": {"Hf": 23.92, "N": 13.78, "O": 48.85, "Sc": 10.46, "Zr": 2.99}, "how_its_cells_were_made": "The learned potential PET-MAD-S 1.6 cooled 6 melts of about 99 atoms (starting temperature 4100 to 4400 K) at 91 to 280 K/ps, with its pressure corrected to DFT's, to 45% of their starting temperature, and then to 300 K in a few ps. VASP, in r²SCAN+rVV10 without spin, then relaxed each glass's atoms and volume at 0 K. Springs kept the hot anions from pairing. So fast a quench leaves more disorder than a real glass has, and the composition may really crystallise or unmix.", "cell": "Number 4 of 6. One cell's values scatter about the glass's.", "atoms_in_the_cell": {"Hf": 24, "N": 14, "O": 48, "Sc": 10, "Zr": 3}, "structure": {"method": "A learned potential's quench, last relaxed in r²SCAN+rVV10 by our DFT code.", "cubic_cell_side_angstrom": 10.822, "positions_angstrom": {"Hf": [[0.58, 4.1, 3.3], [8.03, 2.3, 9.0], [10.1, 0.5, 0.02], [5.34, 5.71, 0.38], [3.61, 2.71, 3.99], [0.26, 10.15, 8.01], [10.07, 9.74, 5.1], [4.14, 9.25, 3.81], [10.08, 7.63, 10.66], [7.02, 7.8, 5.02], [4.45, 2.62, 9.05], [7.67, 6.08, 8.17], [5.85, 3.49, 6.37], [6.58, 0.57, 5.18], [2.92, 3.7, 1.05], [7.35, 4.16, 3.48], [2.66, 0.58, 10.15], [2.19, 4.38, 6.16], [9.24, 1.65, 3.38], [5.24, 9.35, 0.45], [0.33, 6.41, 7.44], [8.7, 4.06, 0.62], [2.99, 0.73, 6.12], [4.78, 9.82, 7.97]], "N": [[9.3, 3.66, 2.59], [2.23, 2.45, 5.63], [4.94, 1.76, 5.45], [2.34, 6.3, 7.01], [3.79, 5.79, 1.76], [1.85, 2.56, 2.59], [9.21, 0.49, 1.75], [6.27, 2.46, 8.07], [6.93, 4.9, 1.57], [3.59, 0.71, 8.14], [2.72, 4.72, 4.18], [7.76, 6.09, 4.05], [2.45, 2.71, 10.09], [8.77, 8.54, 4.09]], "O": [[10.53, 9.49, 9.89], [8.8, 8.49, 1.15], [3.56, 6.14, 9.85], [3.82, 9.26, 1.88], [8.77, 7.59, 9.06], [7.13, 1.91, 3.29], [10.46, 2.65, 4.7], [1.31, 4.87, 1.45], [3.94, 9.61, 5.94], [0.59, 4.29, 7.62], [5.41, 4.11, 4.3], [8.38, 4.41, 9.22], [9.42, 9.89, 7.05], [0.51, 6.49, 9.42], [6.4, 10.56, 1.45], [0.08, 0.08, 3.75], [3.99, 3.98, 7.47], [6.06, 6.25, 9.35], [3.44, 9.41, 10.01], [7.31, 7.85, 6.96], [4.44, 2.68, 2.13], [1.31, 7.79, 0.64], [6.13, 5.48, 6.85], [1.25, 10.32, 6.22], [1.29, 8.45, 8.02], [0.15, 6.3, 3.09], [0.14, 7.84, 5.8], [6.11, 7.62, 1.09], [9.68, 2.32, 7.75], [9.24, 5.71, 6.76], [6.49, 10.4, 6.95], [4.62, 0.98, 10.68], [4.82, 3.83, 10.61], [0.84, 0.9, 9.03], [9.26, 5.98, 0.67], [3.22, 0.32, 3.91], [6.22, 9.77, 4.09], [3.94, 8.0, 7.89], [7.77, 3.37, 5.56], [5.13, 7.49, 4.42], [10.03, 2.59, 10.54], [6.13, 9.4, 9.41], [8.57, 0.35, 9.41], [8.59, 0.42, 4.91], [1.26, 0.22, 0.74], [0.28, 4.99, 5.27], [2.57, 7.93, 4.0], [7.4, 2.51, 0.1]], "Sc": [[1.64, 0.56, 2.68], [4.44, 6.05, 7.97], [2.35, 8.21, 6.17], [7.87, 9.42, 8.33], [4.41, 5.75, 3.72], [9.81, 6.61, 4.62], [0.59, 2.92, 9.11], [7.88, 6.81, 1.95], [8.04, 9.83, 2.4], [6.0, 1.74, 1.29]], "Zr": [[2.36, 7.63, 9.6], [9.74, 3.64, 6.26], [1.93, 6.76, 2.24]]}}, "density": {"method": "The volume that VASP's r²SCAN+rVV10 gave after the learned potential's quench.", "known_error": "It was 4% from the measured density (root mean square) in 45 oxide glasses and dense films.", "g_per_cm3": 7.82}, "thermal_conductivity": {"method": "Calculated by the harmonic theory of Allen and Feldman, in r²SCAN+rVV10 without spin, by our plane-wave PAW DFT code. That relaxed the cell's atoms again at its volume, to 0.003 eV/Å, and found its force constants by perturbation theory, at 500 eV and Γ. They were interpolated to 4×4×4 wavevectors, with the long-ranged forces of the Born charges. A mode's diffusivity sums its couplings to the others by the heat flux, and we gave that sum's delta function a Gaussian's standard deviation of 1.1 meV, which is four spacings of the lower half of the modes. The modes have Bose–Einstein statistics, and the structure is frozen at every temperature. Anharmonicity, the long free paths of sound waves, any electrons' heat and a film's interfaces are left out.", "known_error": "It usually reads low, and it failed its check on films. For about 55 bulk oxide glasses at room temperature, it gave a median 0.8 of the measured value, and 0.65 to 1.1 for eight in ten. About a quarter of those were measured as diffusivities, which we multiplied by our own heat capacities. For 19 oxide and nitride films the median was 0.8 too, but that range was 0.5 to 1.6, and it predicted the changes between one laboratory's films no better than assuming none. In–Zn and In–Ga–Zn oxides read 0.45 to 0.75, and no oxide of Hf or Zr could be checked. Other temperatures are nearly unchecked, and the cold values can be much lower still, as Si₃N₄'s was at 100 K.", "at_300_k_w_per_m_k": 0.848, "along_x_y_and_z_at_300_k_w_per_m_k": [0.828, 0.821, 0.895], "by_temperature_w_per_m_k": {"100 K": 0.413, "150 K": 0.575, "200 K": 0.697, "250 K": 0.785, "300 K": 0.848, "400 K": 0.926, "500 K": 0.969, "600 K": 0.995}}, "dielectric_response": {"method": "Perturbation theory in r²SCAN+rVV10 by our DFT code, on a shifted 2×2×2 mesh, with the ions' part from the harmonic modes at Γ. One soft mode can dominate that part in a cell.", "known_error": "These weren't themselves checked against measurements. In 356 oxide cells both constants were a median 2% above those of a method in VASP, whose static constant erred by about 25% against measured oxides. That one was 1.6 to 1.8 times too high for five of nine films with much La or Zr, and only 0.4 to 0.6 of the four highest measured constants, those of Nb₂O₅, SrTa₂O₆, LaLuO₃ and a bismuth borate.", "electronic_dielectric_constant": 5.03, "static_dielectric_constant": 22.0, "mean_born_charges_e": {"Hf": 4.94, "N": -3.23, "O": -2.63, "Sc": 3.77, "Zr": 5.02}}, "notes_on_the_results": {"remarks": ["1 of the 6 melts showed Bragg peaks at first, and ended amorphous only when cooled again, faster."]}, "run_times": ["r²SCAN+rVV10 relaxation, perturbation theory with a field and Allen–Feldman sums in our DFT code (99 atoms): 791 s on 16 vCPUs (AMD EPYC)."]}